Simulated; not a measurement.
{"formula": "C16H22La2O14P4", "space_group": "P-1", "property": "electric field gradients and quadrupole couplings", "method": {"name": "r²SCAN+rVV10", "program": "dft", "known_error": "In our tests on 74 crystals, 83 quadrupole couplings of various elements lay typically 10% from the measured ones, and within 25% four times in five, though small ones can be far off."}, "notes": ["The gradients are for atoms at rest. Vzz is the tensor's principal value of largest size. A coupling is the size of eQVzz/h, for the isotope's tabulated quadrupole moment Q (Stone, IAEA, INDC(NDS)-0833, 2021). A site's number counts its element's sites in the structure's order.", "Our tests had no ²H. Where water or a CH₃, NH₃ or NH₄ group turns, a measured coupling is an average, and can be far smaller.", "The remaining notes are on the crystal's structure and ground state.", "The gap in r²SCAN+rVV10 is typically 20 to 30% too narrow, by our tests."], "caution": "Some of these results are doubtful; see the notes after them.", "values": {"sites": {"La": {"Vzz_1e21_V_per_m2": -7.8, "asymmetry": 0.84, "Vzz_axis": "at 43° to its shortest bond (to O)", "isotope": "139La", "quadrupole_coupling_size_MHz": 38.9, "highest_NQR_line_MHz": 7.7}, "H1": {"Vzz_1e21_V_per_m2": 2.74, "asymmetry": 0.04, "isotope": "2H", "quadrupole_coupling_size_MHz": 0.189, "highest_NQR_line_MHz": 0.144}, "H2": {"Vzz_1e21_V_per_m2": 2.77, "asymmetry": 0.04, "isotope": "2H", "quadrupole_coupling_size_MHz": 0.192, "highest_NQR_line_MHz": 0.145}, "H3": {"Vzz_1e21_V_per_m2": 2.66, "asymmetry": 0.03, "isotope": "2H", "quadrupole_coupling_size_MHz": 0.184, "highest_NQR_line_MHz": 0.139}, "H4": {"Vzz_1e21_V_per_m2": 2.89, "asymmetry": 0.07, "isotope": "2H", "quadrupole_coupling_size_MHz": 0.2, "highest_NQR_line_MHz": 0.154}, "H5": {"Vzz_1e21_V_per_m2": 2.75, "asymmetry": 0.04, "isotope": "2H", "quadrupole_coupling_size_MHz": 0.19, "highest_NQR_line_MHz": 0.144}, "H6": {"Vzz_1e21_V_per_m2": 2.9, "asymmetry": 0.06, "isotope": "2H", "quadrupole_coupling_size_MHz": 0.201, "highest_NQR_line_MHz": 0.153}, "H7": {"Vzz_1e21_V_per_m2": 2.86, "asymmetry": 0.07, "isotope": "2H", "quadrupole_coupling_size_MHz": 0.198, "highest_NQR_line_MHz": 0.152}, "H8": {"Vzz_1e21_V_per_m2": 3.7, "asymmetry": 0.12, "isotope": "2H", "quadrupole_coupling_size_MHz": 0.256, "highest_NQR_line_MHz": 0.2}, "H9": {"Vzz_1e21_V_per_m2": 3.6, "asymmetry": 0.11, "isotope": "2H", "quadrupole_coupling_size_MHz": 0.249, "highest_NQR_line_MHz": 0.194}, "H10": {"Vzz_1e21_V_per_m2": 2.45, "asymmetry": 0.14, "isotope": "2H", "quadrupole_coupling_size_MHz": 0.169, "highest_NQR_line_MHz": 0.133}, "H11": {"Vzz_1e21_V_per_m2": 2.83, "asymmetry": 0.07, "isotope": "2H", "quadrupole_coupling_size_MHz": 0.196, "highest_NQR_line_MHz": 0.15}, "C1": {"Vzz_1e21_V_per_m2": 2.56, "asymmetry": 0.6}, "C2": {"Vzz_1e21_V_per_m2": -0.55, "asymmetry": 0.76}, "C3": {"Vzz_1e21_V_per_m2": 2.69, "asymmetry": 0.18}, "C4": {"Vzz_1e21_V_per_m2": 2.84, "asymmetry": 0.12}, "C5": {"Vzz_1e21_V_per_m2": 0.53, "asymmetry": 0.62}, "C6": {"Vzz_1e21_V_per_m2": 2.67, "asymmetry": 0.21}, "C7": {"Vzz_1e21_V_per_m2": 2.59, "asymmetry": 0.55}, "C8": {"Vzz_1e21_V_per_m2": 2.76, "asymmetry": 0.14}, "P1": {"Vzz_1e21_V_per_m2": 4.37, "asymmetry": 0.12}, "P2": {"Vzz_1e21_V_per_m2": -2.34, "asymmetry": 0.61}, "O1": {"Vzz_1e21_V_per_m2": 7.94, "asymmetry": 0.09, "isotope": "17O", "quadrupole_coupling_size_MHz": 4.92, "highest_NQR_line_MHz": 1.47}, "O2": {"Vzz_1e21_V_per_m2": 7.65, "asymmetry": 0.18, "isotope": "17O", "quadrupole_coupling_size_MHz": 4.74, "highest_NQR_line_MHz": 1.41}, "O3": {"Vzz_1e21_V_per_m2": 7.83, "asymmetry": 0.07, "isotope": "17O", "quadrupole_coupling_size_MHz": 4.85, "highest_NQR_line_MHz": 1.45}, "O4": {"Vzz_1e21_V_per_m2": -13.5, "asymmetry": 0.82, "isotope": "17O", "quadrupole_coupling_size_MHz": 8.33, "highest_NQR_line_MHz": 2.27}, "O5": {"Vzz_1e21_V_per_m2": 10.7, "asymmetry": 0.85, "isotope": "17O", "quadrupole_coupling_size_MHz": 6.65, "highest_NQR_line_MHz": 1.8}, "O6": {"Vzz_1e21_V_per_m2": 7.36, "asymmetry": 0.13, "isotope": "17O", "quadrupole_coupling_size_MHz": 4.56, "highest_NQR_line_MHz": 1.36}, "O7": {"Vzz_1e21_V_per_m2": 7.29, "asymmetry": 0.33, "isotope": "17O", "quadrupole_coupling_size_MHz": 4.51, "highest_NQR_line_MHz": 1.33}}}, "structure": {"cell": {"a": 5.675, "b": 9.578, "c": 11.739, "alpha": 104.57, "beta": 96.38, "gamma": 105.55}, "sites": [["La", "2i", 0.141, 0.3206, 0.4975], ["H", "2i", 0.0302, 0.4963, 0.1606], ["H", "2i", 0.0538, 0.2695, 0.8467], ["H", "2i", 0.0988, 0.3287, 0.1626], ["H", "2i", 0.199, 0.64, 0.0407], ["H", "2i", 0.2454, 0.1627, 0.7922], ["H", "2i", 0.2867, 0.8577, 0.04], ["H", "2i", 0.3283, 0.9816, 0.8809], ["H", "2i", 0.3696, 0.8783, 0.668], ["H", "2i", 0.3728, 0.7132, 0.6576], ["H", "2i", 0.4564, 0.8342, 0.3225], ["H", "2i", 0.4632, 0.6874, 0.8922], ["C", "2i", 0.0271, 0.0737, 0.9098], ["C", "2i", 0.0616, 0.1533, 0.8151], ["C", "2i", 0.1589, 0.9192, 0.0226], ["C", "2i", 0.1846, 0.9908, 0.9334], ["C", "2i", 0.1835, 0.4497, 0.1738], ["C", "2i", 0.3329, 0.5791, 0.0231], ["C", "2i", 0.3495, 0.4746, 0.0854], ["C", "2i", 0.4799, 0.6048, 0.9388], ["P", "2i", 0.1591, 0.9385, 0.3247], ["P", "2i", 0.325, 0.5327, 0.3303], ["O", "2i", 0.0793, 0.8532, 0.4128], ["O", "2i", 0.1056, 0.5256, 0.3975], ["O", "2i", 0.1892, 0.1058, 0.3609], ["O", "2i", 0.2626, 0.776, 0.6577], ["O", "2i", 0.422, 0.9223, 0.299], ["O", "2i", 0.4744, 0.436, 0.3726], ["O", "2i", 0.4958, 0.3076, 0.6445]], "relaxed_in": "r²SCAN+rVV10", "starting_structure": "a measured one from the Crystallography Open Database"}, "ground_state": {"method": "r²SCAN+rVV10", "program": "dft", "energy_above_hull_meV_per_atom": 94, "magnetic_order": "none"}, "notes_on_the_results": {"notes": ["Where the asymmetry is near 1, Vzz's sign and axis say little."]}, "run_times": {"this_property": ["r²SCAN+rVV10 single point with electric field gradients (58 atoms, 84 k-points): 25 s on 16 vCPUs (AMD EPYC)."]}}